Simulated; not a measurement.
{"formula": "BaMoO4", "space_group": "I4_1/a", "property": "the elastic constants, and the bulk, shear and Young's moduli, in a hybrid", "method": {"name": "small strains in a hybrid, starting from the crystal as relaxed in HSEsol", "program": "dft", "run_in": "HSEsol", "as_run": ["The DFT code strained the relaxed crystal in HSEsol. Its stresses are corrected for a coarse k-mesh by runs of r²SCAN."], "in_general": "The crystal is strained slightly along each independent direction, in the hybrid that relaxed it and its own magnetic order. Each cell's atoms are relaxed on a coarse k-mesh, and r²SCAN's change of stress on a fine one corrects for that, except in a magnetic or correlated insulator, or where a strain nearly closes r²SCAN's gap. The moduli are Hill's means at 0 K. The DFT code relaxes the crystal and each strained cell's atoms, and gives the stresses. Our own scripts combine them and fit the constants."}, "notes": ["The DFT code strained the relaxed crystal in HSEsol. Its stresses are corrected for a coarse k-mesh by runs of r²SCAN."], "values": {"bulk_modulus_in_GPa": 66, "shear_modulus_in_GPa": 27, "Young's_modulus_in_GPa": 71}, "structure": {"origin_choice": 2, "cell": {"a": 5.559, "c": 12.59}, "sites": [["Ba", "4a", 0, 0.25, 0.125], ["Mo", "4b", 0, 0.25, 0.625], ["O", "16f", 0.1213, 0.0179, 0.7026]], "relaxed_in": "HSEsol", "starting_structure": "a measured one from the Crystallography Open Database"}, "notes_on_the_results": {"notes": ["Elastic constants in GPa (atoms relaxed under strains of about 1%, x along a and y in the plane of a and b): C₁₁ = 103, C₁₂ = 59.5, C₁₃ = 46.6, C₃₃ = 88.9, C₄₄ = 29.5, C₆₆ = 36.5, C₁₆ = −11.6.", "A polycrystal, by Hill's mean: bulk modulus 66.2 GPa, shear modulus 27.1 GPa, Young's modulus 71.4 GPa, Poisson's ratio 0.32.", "Held at the hybrid's lattice and not its own, and with its atoms relaxed, r²SCAN gives a bulk modulus of 74.5 GPa and a shear modulus of 27.2 GPa."]}, "run_times": {"this_calculation": ["r²SCAN relaxation in a fixed cell for the elastic constants, 5 runs (12 atoms, 128 k-points): from 7 s (3 steps) to 73 s (7 steps) on 16 vCPUs (AMD EPYC), summing to 3.3 min.", "HSEsol relaxation in a fixed cell for the elastic constants, 4 runs (12 atoms, 16 k-points): from 70 s (3 steps) to 2.5 min (5 steps) on 16 vCPUs (AMD EPYC), summing to 6.2 min.", "r²SCAN single point for the elastic constants, 8 runs (12 atoms): from 4 s (16 k-points) to 11 s (128 k-points) on 4 vCPUs (AMD EPYC), summing to 57 s.", "Together these used 2.6 vCPU-hours."]}}